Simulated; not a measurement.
{"formula": "Y3Ru2Ga4", "space_group": "C2/m", "property": "electric field gradients and quadrupole couplings", "method": {"name": "r²SCAN", "program": "dft", "known_error": "In our tests on 74 crystals, 83 quadrupole couplings of various elements lay typically 10% from the measured ones, and within 25% four times in five, though small ones can be far off."}, "notes": ["The gradients are for atoms at rest. Vzz is the tensor's principal value of largest size. A coupling is the size of eQVzz/h, for the isotope's tabulated quadrupole moment Q (Stone, IAEA, INDC(NDS)-0833, 2021). A site's number counts its element's sites in the structure's order."], "caution": "Some of these results are doubtful; see the notes after them.", "structure": {"cell": {"a": 10.37, "b": 4.308, "c": 8.303, "beta": 105.07}, "sites": [["Y", "2a", 0, 0, 0], ["Y", "4i", 0.3817, 0, 0.6224], ["Ru", "4i", 0.2903, 0, 0.2399], ["Ga", "4i", 0.097, 0, 0.65], ["Ga", "4i", 0.296, 0, 0.9389]], "relaxed_in": "r²SCAN", "starting_structure": "a calculated one from the Alexandria database"}, "values": {"sites": {"Y1": {"Vzz_1e21_V_per_m2": -11.0, "asymmetry": 0.62}, "Y2": {"Vzz_1e21_V_per_m2": -2.83, "asymmetry": 0.06}, "Ru": {"Vzz_1e21_V_per_m2": 3.98, "asymmetry": 0.71, "isotope": "101Ru", "quadrupole_coupling_size_MHz": 44.2, "highest_NQR_line_MHz": 12.3}, "Ga1": {"Vzz_1e21_V_per_m2": -10.6, "asymmetry": 0.28, "Vzz_axis": "along b", "isotope": "69Ga", "quadrupole_coupling_size_MHz": 43.8, "highest_NQR_line_MHz": 22.2}, "Ga2": {"Vzz_1e21_V_per_m2": 7.56, "asymmetry": 0.15, "Vzz_axis": "at 90° to its shortest bond (to Ru)", "isotope": "69Ga", "quadrupole_coupling_size_MHz": 31.3, "highest_NQR_line_MHz": 15.7}}}, "ground_state": {"method": "r²SCAN", "program": "dft", "energy_above_hull_meV_per_atom": 55, "magnetic_order": "none"}, "notes_on_the_results": {"notes": ["By Löwdin's projections, Ga1's p orbital along the axis of Vzz holds 0.89 electrons, and the two across it 0.76 each on average; Ga2's p orbital along the axis of Vzz holds 0.74 electrons, and the two across it 0.79 each on average. These counts move charge from anions to cations, so they compare only between sites with like neighbours, and to about 0.03 electron. In our tests an imbalance of under 0.2 electron followed the gradient poorly.", "At Y1, Y2 and Ru, a coarser mesh of k-points may change the gradient by up to a quarter, or by 0.04 × 10²¹ V/m² where it is small.", "The remaining notes are on the crystal's structure and ground state.", "Another structure of this formula, one from Alexandria in space group C2/m too but with its atoms arranged differently, lies 33 meV per atom below the crystal."]}, "run_times": {"this_property": ["r²SCAN single point with electric field gradients, 2 runs (9 atoms): 11 s (1,200 k-points) and 46 s (2,400 k-points) on 16 vCPUs.", "r²SCAN single point (9 atoms, 480 k-points): 32 s on 16 vCPUs (Intel Xeon).", "Together these used 24 vCPU-minutes."]}}